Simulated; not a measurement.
{"formula": "Ca3IrGe3", "space_group": "Cmcm", "property": "Bader charges", "method": {"name": "r²SCAN, with Bader's analysis of the density", "program": "our DFT code", "known_error": "In our tests on over 100 crystals, our DFT code's and VASP's mean charges of an element differed by 0.01 e in the median, and by about 0.3 e at most, in perchlorates, where our DFT code's match a calculation with all the electrons."}, "notes": ["Sites are numbered by element in the order of the structure's list, and are given only where an element's atoms differ by 0.05 e or more.", "A Bader charge is not an oxidation state: in a salt it's usually smaller, and in an alloy it also counts how the atoms share the space.", "Our own script averages the atoms' charges, and gives any maximum of the density on a bond between two like atoms of a non-metal or metalloid to those atoms.", "Electrons between the atoms, as in an electride, count as an atom's unless the density has a maximum there.", "The values leave out spin–orbit coupling."], "structure": {"cell": {"a": 4.215, "b": 10.706, "c": 13.514}, "sites": [["Ca", "4c", 0, 0.0044, 0.25], ["Ca", "8f", 0, 0.2796, 0.6012], ["Ir", "4a", 0, 0, 0], ["Ge", "4c", 0, 0.2939, 0.25], ["Ge", "8f", 0, 0.4341, 0.0905]], "relaxed_in": "r²SCAN", "starting_structure": "a calculated one from the Alexandria database"}, "values": {"mean_charges_e": {"Ca": 1.36, "Ir": -1.32, "Ge": -0.92}, "charges_of_unlike_sites_e": {"Ge1": -1.39, "Ge2": -0.68}, "mean_basin_volumes_Å3": {"Ca": 14.3, "Ir": 29.7, "Ge": 26.7}}, "ground_state": {"method": "r²SCAN", "program": "our DFT code", "energy_above_hull_meV_per_atom": 39, "magnetic_order": "none"}, "run_times": {"this_property": ["Our DFT code, r²SCAN single point with Bader charges (14 atoms, 324 k-points): 42 s on 16 vCPUs (Intel Xeon)."]}}